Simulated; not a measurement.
{"material": "amorphous Al₆₁Sr₃₉ oxide", "family": "silicate glasses and oxynitrides", "design": {"base": "Al", "second": "Sr", "second_percent": 39, "third": null, "third_percent": 0, "fourth": null, "fourth_percent": 0, "nitrogen": 0}, "nominal_atomic_percent": {"Al": 26.46, "O": 56.62, "Sr": 16.92}, "method": "One cell of this glass, which learned potentials quenched from the melt and DFT then relaxed. One cell's values scatter about the glass's. Springs kept the hot anions from pairing. So fast a quench leaves more disorder than a real glass has, and the composition may really crystallise or unmix. VASP then calculated the cells in r²SCAN+rVV10 at one k-point, without spin. A cell counts as relaxed if no force is over 0.15 eV/Å. A learned potential proposes how the ions follow a strain or a field, and directions in which it slides are pinned. That can leave one cell's modulus a fifth too high. The moduli are Voigt's averages, an upper bound. Neighbours are counted within 1.32 times the cation's usual distance to its three nearest anions, and their means are over the cations. The mean bond length averages each kind of bond's median. The formation energy is from the elements' crystals and molecules, whose runs had their own cutoff and k-meshes, with no correction. The electrons' responses are plain r²SCAN's. The spectrum is of independent electrons on a finer mesh, with the empty bands raised by HSE06's shift. Tauc's line is fitted where α is 30,000 to 200,000 per cm, and no gap is given where it ends well below the cells' lowest transitions. The index is at 633 nm, from ε∞ in a finite field, with that spectrum's dispersion.", "check_against_measurements": {"summary": "Against measurements on dense films and bulk glasses of oxides and oxynitrides, this method's mean error, and its root-mean-square error in a change, were: density 1% low and 5% (45 cases); Young's modulus 18% low and 21% (29 cases); index 1% high and 3% (34 cases); dielectric constant κ 3% low and 37% (76 cases); Tauc gap 13% low and 23% (31 cases, and 1 with no value). Over amorphous materials of all sorts, they were 1% high and 2% for 50 bond lengths, and 1% high and 13% for 53 coordination numbers. No formation energy or thermal conductivity was compared.", "properties": {"density": {"bar": "met", "least_change_taken_as_resolved": "12%"}, "Young's modulus": {"bar": "missed, with an error in a change of 21% (23% among films), against a bar of 11% and 64% for predicting no change", "least_change_taken_as_resolved": "26%"}, "refractive index": {"bar": "missed, with an error in a change of 4.1% among films, against a bar of 3.5% and 19% for predicting no change", "least_change_taken_as_resolved": "7%"}, "dielectric constant κ": {"bar": "missed, with an error in a change of 37% (45% among films), against a bar of 15% and 90% for predicting no change", "least_change_taken_as_resolved": "45%"}, "Tauc gap": {"bar": "missed, with an error in a change of 23%, against a bar of 9% and 39% for predicting no change", "least_change_taken_as_resolved": "26%"}, "mean bond length": {"bar": "missed, with an error in a change of 2.7% among films, against a bar of 2% and 22% for predicting no change", "least_change_taken_as_resolved": "4%"}, "mean coordination number": {"bar": "missed, with an error in a change of 13% (15% among films), against a bar of 10% and 69% for predicting no change", "least_change_taken_as_resolved": "17%"}}}, "atoms_in_the_cell": {"Al": 26, "O": 55, "Sr": 16}, "density_g_per_cm3": 3.558, "youngs_modulus_gpa": 76.88, "mean_coordination": 4.881, "mean_bond_length_angstrom": 2.161, "formation_energy_ev_per_atom": -3.241, "static_dielectric_constant": 10.631, "refractive_index": 1.682, "tauc_gap_ev": 4.92, "bulk_modulus_gpa": 58.499, "shear_modulus_gpa": 30.009, "electronic_dielectric_constant": 2.775, "hse06_gap_between_levels_at_gamma_ev": 4.321, "failures": [], "structure_from_the_learned_potential": {"cubic_cell_side_angstrom": 11.186, "positions_angstrom": {"Al": [[3.538, 5.735, 2.173], [8.727, 6.801, 2.38], [8.0, 1.442, 2.497], [7.417, 5.66, 10.986], [9.895, 5.062, 8.853], [9.189, 10.015, 1.912], [4.304, 5.488, 10.545], [7.222, 9.375, 7.367], [3.948, 0.08, 11.178], [3.587, 3.05, 8.58], [6.96, 2.415, 5.118], [7.622, 10.799, 4.52], [5.925, 7.572, 9.241], [0.58, 2.467, 9.498], [2.721, 3.147, 0.367], [3.248, 9.058, 9.493], [0.51, 5.827, 3.345], [10.556, 6.842, 6.447], [1.005, 2.796, 3.952], [7.405, 0.763, 10.995], [5.88, 0.574, 8.965], [0.989, 7.103, 9.017], [3.594, 6.887, 7.642], [8.388, 8.328, 4.699], [3.852, 2.624, 5.636], [10.206, 9.329, 7.176]], "O": [[8.794, 9.699, 8.115], [8.957, 9.775, 3.836], [9.527, 0.606, 2.385], [4.885, 1.95, 8.789], [4.164, 6.939, 6.026], [8.341, 8.367, 1.737], [8.463, 4.863, 9.823], [7.104, 9.345, 5.497], [5.032, 5.81, 3.038], [10.988, 10.721, 6.642], [11.058, 2.499, 5.316], [0.986, 3.04, 11.129], [6.663, 7.791, 7.708], [8.135, 6.74, 4.069], [10.47, 6.53, 2.33], [3.651, 6.548, 0.585], [10.611, 3.487, 8.699], [0.048, 7.969, 7.715], [10.87, 6.211, 9.818], [3.985, 3.778, 7.031], [7.733, 0.899, 5.661], [5.896, 4.815, 10.91], [3.33, 4.069, 1.682], [7.838, 2.818, 3.594], [9.813, 5.499, 7.164], [7.165, 7.317, 10.471], [2.481, 3.313, 4.76], [5.305, 2.745, 4.624], [7.423, 3.644, 6.281], [1.255, 1.408, 2.941], [8.241, 10.523, 0.369], [3.771, 10.105, 1.294], [4.861, 8.682, 10.037], [5.998, 10.541, 7.763], [1.962, 2.471, 8.411], [7.507, 1.3, 9.294], [0.264, 6.179, 5.096], [5.704, 0.138, 10.727], [9.622, 8.212, 5.904], [7.481, 2.064, 0.951], [3.063, 10.769, 9.75], [3.417, 4.011, 10.088], [8.116, 5.486, 1.389], [10.817, 9.602, 1.29], [6.806, 0.198, 3.104], [11.154, 0.855, 9.495], [2.016, 6.152, 7.957], [3.303, 1.544, 0.633], [2.084, 6.481, 2.937], [1.786, 8.221, 10.08], [2.371, 9.82, 4.223], [3.569, 0.917, 5.957], [3.203, 8.674, 7.764], [0.197, 4.137, 3.083], [4.693, 6.265, 8.942]], "Sr": [[5.797, 5.537, 5.226], [10.392, 4.542, 0.77], [9.436, 1.25, 7.659], [9.395, 4.206, 4.905], [5.893, 3.747, 2.062], [9.39, 8.622, 10.494], [0.054, 11.038, 4.27], [1.897, 8.475, 1.361], [3.465, 0.57, 3.17], [0.373, 0.67, 0.786], [1.255, 4.128, 6.729], [2.214, 7.727, 5.074], [4.47, 9.874, 5.991], [6.66, 3.662, 8.585], [5.981, 9.005, 0.981], [1.876, 0.167, 7.718]]}}, "structure_relaxed_by_dft": {"cubic_cell_side_angstrom": 11.166, "positions_angstrom": {"Al": [[3.527, 5.732, 2.188], [8.71, 6.78, 2.373], [7.994, 1.451, 2.476], [7.395, 5.645, 10.976], [9.867, 5.05, 8.848], [9.175, 9.994, 1.915], [4.282, 5.489, 10.531], [7.204, 9.361, 7.342], [3.964, 0.093, 11.162], [3.576, 3.052, 8.566], [6.946, 2.411, 5.105], [7.598, 10.78, 4.496], [5.921, 7.56, 9.224], [0.578, 2.45, 9.479], [2.719, 3.149, 0.377], [3.241, 9.05, 9.492], [0.503, 5.806, 3.338], [10.519, 6.828, 6.441], [0.997, 2.783, 3.944], [7.414, 0.766, 10.955], [5.874, 0.578, 8.935], [0.981, 7.092, 9.011], [3.582, 6.878, 7.631], [8.368, 8.309, 4.687], [3.843, 2.628, 5.624], [10.188, 9.32, 7.166]], "O": [[8.77, 9.702, 8.086], [8.935, 9.759, 3.823], [9.519, 0.609, 2.378], [4.874, 1.952, 8.764], [4.149, 6.943, 6.012], [8.326, 8.349, 1.738], [8.445, 4.837, 9.825], [7.078, 9.326, 5.475], [5.024, 5.804, 3.047], [10.983, 10.703, 6.616], [11.032, 2.494, 5.313], [0.991, 3.01, 11.112], [6.656, 7.77, 7.686], [8.128, 6.714, 4.066], [10.45, 6.506, 2.315], [3.63, 6.538, 0.598], [10.593, 3.479, 8.69], [0.035, 7.951, 7.714], [10.842, 6.198, 9.812], [3.969, 3.784, 7.016], [7.713, 0.895, 5.642], [5.871, 4.811, 10.897], [3.308, 4.069, 1.699], [7.819, 2.819, 3.582], [9.777, 5.486, 7.161], [7.16, 7.302, 10.454], [2.466, 3.309, 4.756], [5.291, 2.746, 4.608], [7.408, 3.631, 6.275], [1.27, 1.4, 2.932], [8.238, 10.502, 0.364], [3.777, 10.097, 1.297], [4.86, 8.677, 10.016], [5.972, 10.515, 7.743], [1.956, 2.461, 8.39], [7.503, 1.302, 9.253], [0.243, 6.153, 5.088], [5.712, 0.145, 10.698], [9.605, 8.206, 5.889], [7.487, 2.073, 0.928], [3.053, 10.761, 9.751], [3.399, 4.011, 10.074], [8.095, 5.463, 1.393], [10.811, 9.574, 1.316], [6.79, 0.203, 3.075], [11.132, 0.838, 9.47], [2.003, 6.146, 7.939], [3.357, 1.568, 0.646], [2.078, 6.469, 2.955], [1.779, 8.211, 10.076], [2.375, 9.796, 4.194], [3.564, 0.917, 5.931], [3.184, 8.666, 7.761], [0.189, 4.116, 3.073], [4.678, 6.262, 8.929]], "Sr": [[5.788, 5.527, 5.233], [10.355, 4.5, 0.769], [9.438, 1.267, 7.604], [9.368, 4.208, 4.891], [5.871, 3.735, 2.053], [9.397, 8.595, 10.483], [0.077, 10.995, 4.245], [1.907, 8.468, 1.392], [3.488, 0.591, 3.169], [0.392, 0.64, 0.78], [1.241, 4.116, 6.72], [2.181, 7.708, 5.08], [4.451, 9.835, 5.967], [6.659, 3.65, 8.572], [5.998, 9.014, 0.973], [1.881, 0.161, 7.695]]}}, "run_times": ["melt and quench on the learned potential PET-MAD-S 1.6 (with VASP's single points, to correct its pressure), 6 runs (97 to 99 atoms): 4,377 to 9,338 s each on 4 vCPUs (AMD EPYC, Intel Xeon).", "r²SCAN+rVV10 relaxation in VASP, 6 runs (97 to 99 atoms): 189 to 1,262 s each on 16 vCPUs (AMD EPYC, Intel Xeon).", "r²SCAN response to a field in VASP, 4 runs (97 to 99 atoms): 891 to 1,604 s each on 16 vCPUs (AMD EPYC, Intel Xeon).", "r²SCAN+rVV10 force constants in VASP, 4 runs (97 to 99 atoms): 575 to 1,040 s each on 16 vCPUs (AMD EPYC, Intel Xeon).", "r²SCAN+rVV10 elastic constants in VASP, 6 runs (97 to 99 atoms): 703 to 1,430 s each on 16 vCPUs (AMD EPYC).", "HSE06 levels in VASP, 4 runs (97 to 99 atoms): 146 to 243 s each on 16 vCPUs (AMD EPYC, Intel Xeon).", "r²SCAN optical spectrum in VASP, 4 runs (97 to 99 atoms): 441 to 863 s each on 16 vCPUs (AMD EPYC, Intel Xeon)."]}